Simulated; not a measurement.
{"formula": "CH4N5Cl", "space_group": "Cc", "property": "band gap under pressure", "method": {"name": "r²SCAN+rVV10, from cells of slightly less and more volume with the shape and atoms relaxed, at 0 K", "program": "dft", "known_error": "In our tests of r²SCAN on nine mostly stiff crystals without moments, the gap's dE/d ln V was on average 1.0 eV from the measured one and its dE/dP 7 meV per GPa, though a soft crystal's error per GPa can be many times that."}, "notes": ["Its molecules, chains or layers are only weakly bound to one another, so the modulus, and any slope per GPa, is rough.", "The remaining notes are on the crystal's structure and ground state.", "In a crystal of molecules, the gap in r²SCAN+rVV10 was typically 35 to 45% narrower than by G₀W₀ in our tests."], "caution": "Some of these results are doubtful; see the notes after them.", "structure": {"cell": {"a": 4.906, "b": 10.819, "c": 9.474, "beta": 95.76}, "sites": [["C", "4a", 0, 0.0547, 0], ["H", "4a", 0.1629, 0.2233, 0.0303], ["H", "4a", 0.2023, 0.4946, 0.1189], ["H", "4a", 0.2807, 0.1418, 0.8875], ["H", "4a", 0.2975, 0.3473, 0.6361], ["N", "4a", 0.1755, 0.1426, 0.9758], ["N", "4a", 0.2057, 0.086, 0.3745], ["N", "4a", 0.3139, 0.4314, 0.5893], ["N", "4a", 0.3756, 0.1256, 0.3177], ["N", "4a", 0.4979, 0.4408, 0.9331], ["Cl", "4a", 0.4713, 0.156, 0.6944]], "relaxed_in": "r²SCAN+rVV10", "starting_structure": "a measured one from the Crystallography Open Database"}, "values": {"gap_slope_with_pressure_meV_per_GPa": -37.1, "gap_slope_with_log_volume_eV": 0.49, "least_direct_gap_slope_with_log_volume_eV": 0.84, "hydrostatic_bulk_modulus_GPa": 13.3}, "ground_state": {"method": "r²SCAN+rVV10", "program": "dft", "energy_above_hull_meV_per_atom": 262, "band_gap_eV": 3.92, "magnetic_order": "none"}, "notes_on_the_results": {"notes": ["With 2% less and more volume (steps of 0.02 in ln V), and the shape and atoms relaxed, the pressure changes by +0.29 and −0.24 GPa, which is a bulk modulus of 13.3 GPa. Each 1% of volume changes a by 0.53%, b by 0.13% and c by 0.27%, and the angles too.", "The r²SCAN+rVV10 gap changes by −11 meV when squeezed and by +9 meV when stretched, so dE/d ln V is 0.49 eV and dE/dP is −37.1 meV per GPa.", "The least direct gap changes by −20 meV when squeezed and by +14 meV when stretched, so its dE/d ln V is 0.84 eV and its dE/dP is −63.0 meV per GPa.", "A slope of under 1 eV in the volume is within the method's error, so even its sign is unsure.", "The remaining notes are on the crystal's structure and ground state.", "Its volume ends 6% smaller than in the measured structure from which it began. The calculation leaves out thermal and zero-point expansion."]}, "run_times": {"this_property": ["r²SCAN+rVV10 relaxation in a fixed cell, 7 runs (22 atoms, 160 k-points): from 18 s (1 step) to 50 s (7 steps) on 16 vCPUs, summing to 3.9 min.", "r²SCAN+rVV10 single point with band energies, 3 runs (22 atoms, 40 k-points, bands at 40 k-points): 11 to 12 s each on 16 vCPUs (Intel Xeon), summing to 35 s.", "Together these used 72 vCPU-minutes."]}}